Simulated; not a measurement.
{"formula": "Hf2TiFe3", "space_group": "P4/mmm", "property": "plasma frequency and Fermi velocity", "method": {"name": "r²SCAN", "program": "The DFT code and BoltzTraP2 26.3.1", "known_error": "In our tests on 28 metals, its plasma frequencies missed the measured ones by 13% in the median and were mostly too high, most of all in the magnets Fe and FeSn, at 1.7 and 2.6 times the measured."}, "notes": ["BoltzTraP2 interpolated the bands from 528 irreducible k-points. The sums over the Fermi surface are at 300 K, without spin–orbit coupling. The plasma frequency is Drude's, unscreened. All electrons are taken to have one mean free path λ, which isn't calculated. Correlations that make electrons heavier are left out.", "These are the figures of the magnetic order that is given, and can change much with that order.", "The remaining notes are on the crystal's structure and ground state.", "r²SCAN puts the magnetic metals Cr, Fe and Co too low in energy beside many of their compounds, so one that has been made can seem unstable, most of all where that element is among its competing phases."], "caution": "The crystal's structure or ground state is in some doubt; see the notes after the results.", "values": {"plasma_frequency_eV": 3.43, "rms_fermi_velocity_1e5_m_per_s": 4.63, "resistivity_times_mean_free_path_1e-16_ohm_m2": 21.1, "lowest_plasma_frequency_eV": 3.12, "highest_plasma_frequency_eV": 3.57, "resistivity_times_mean_free_path_along_best_axis_1e-16_ohm_m2": 19.1, "resistivity_times_mean_free_path_along_worst_axis_1e-16_ohm_m2": 26.9, "spin_polarisation_of_current_percent": 8}, "structure": {"cell": {"a": 3.081, "c": 9.179}, "sites": [["Hf", "2g", 0, 0, 0.3284], ["Ti", "1a", 0, 0, 0], ["Fe", "1d", 0.5, 0.5, 0.5], ["Fe", "2h", 0.5, 0.5, 0.1565]], "relaxed_in": "r²SCAN", "starting_structure": "a calculated one from the Alexandria database"}, "ground_state": {"method": "r²SCAN", "program": "dft", "energy_above_hull_meV_per_atom": 74, "magnetic_order": "ferrimagnetic", "kind_of_order_is_decided_in_this_method": false}, "notes_on_the_results": {"notes": ["The plasma frequency is 3.57 eV in the ab plane and 3.12 along c, with a root mean square of 3.43.", "The resistivity times λ is 19.1 × 10⁻¹⁶ Ω m² in the ab plane and 26.9 along c, with a harmonic mean of 21.1.", "The mean plasma frequency is 2.51 eV for the majority spin and 2.33 eV for the minority spin, which add in squares. In these sums the two spins have 0.21 and 0.09 states per eV and atom, with root-mean-square velocities of 4.09 and 5.67 × 10⁵ m/s. With one relaxation time, the current's spin polarisation is 8%, in favour of the majority spin.", "The remaining notes are on the crystal's structure and ground state.", "DFT often gives a metal weak moments that the real one lacks, so this one's may not be real."]}, "run_times": {"this_property": ["r²SCAN single point with band energies (6 atoms, 968 k-points, bands at 98 k-points, spin-polarised): 35 s on 4 vCPUs (AMD EPYC).", "r²SCAN single point with band energies, 4 runs (6 atoms, 968 k-points, spin-polarised): from 14 s (bands at 216 k-points) to 23 s (bands at 528 k-points) on 16 vCPUs (AMD EPYC), summing to 73 s.", "BoltzTraP2, band interpolation and Boltzmann transport, 3 runs (6 atoms, 12 bands): from 5 s (216 irreducible k-points) to 9 s (528 irreducible k-points) on 4 vCPUs (AMD EPYC), summing to 20 s.", "Together these used 23 vCPU-minutes."]}}